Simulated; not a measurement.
{"material": "amorphous Tm₀.₉Nb₀.₁O₁.₆ on Ge", "family": "amorphous insulators on silicon, germanium and other cubic channels", "design": {"channel": "Ge", "host": "Tm", "guest": "Nb", "share": 0.1, "nitrogen": 0}, "what": "one periodic stack of amorphous Tm₀.₉Nb₀.₁O₁.₆ and Ge(001), with two interfaces", "formula": "Nb5Tm41Ge88O90", "method": "A stack is periodic, with two abrupt interfaces on Ge(001), and has no native oxide, interlayer, hydrogen or fixed charge. The insulator has just enough extra anions to take the electrons of the faces' cut bonds. The insulator was melted and quenched between the faces by the learned potential PET-MAD, with every mass set to 25 u, under restraints that keep the channel whole, its back bonds free of anions, the anions apart and the film unpolarised. Then r²SCAN relaxed it for up to about eight steps at one k-point, with the channel's inner planes held, and lined up the two sides by the potentials at their atoms. The insulator's edges are medians over 6 cells of the glass alone, which PET-MAD quenched and r²SCAN relaxed. They are from PBE0 with 1/ε∞ of exact exchange, in one snapshot of PET-MAD's zero-point and 300 K vibrations. The channel's edges are HSE06's at r²SCAN's lattice, with the valence edge raised as spin–orbit coupling raises r²SCAN's. The code is our DFT code, but for the channel's lattice and spin–orbit shift and the glass's ε∞, which are VASP's.", "check_against_measurements": {"summary": "This method failed its check, against internal photoemission from one group on 12 channels and photoemission from seven groups on silicon. Between channels, a change in the insulator's conduction edge over the channel's valence edge was 0.68 eV off (root mean square), where 0.5 was allowed and predicting no change gives 0.70. A change of insulator was 0.69 eV off for electrons, against 0.64, and 0.87 for holes, against 0.92. Without silica, both were about twice as far off as predicting no change. Against internal photoemission, the conduction edges of insulators other than silica lay 0.5 eV too low on silicon, on average, and 0.5 eV too high on germanium. Barriers for holes were 0.7 eV too high on average, and Al₂O₃'s and HfO₂'s on silicon 0.9 to 2.3 eV too high. Nine of the alloy channels weren't compared, SiGe among them. The channel's gap, which the barrier for electrons subtracts, is unchecked, as are the density, the permittivity and the bonds.", "properties": {}}, "known_limit": "Where our DFT code holds a lanthanide's 4f shell in the core, it uses pslibrary's PAW files with an added f projector. That projector was set by agreement with VASP, so a repeat in VASP isn't wholly independent.", "caveats": ["The potential feels no long-range field, and it sets where the ions near the interface end up, and so the interface's dipole. Melting eight pairs again in r²SCAN moved their mean barriers by up to 0.7 eV, and the standard errors leave that out.", "A stack has a gap if r²SCAN gives it over 0.3 eV at its one k-point. The others are averaged in, and the mean is unsound if they are the majority.", "The learned potential treated Tm as Lu. DFT has Tm with its 4f shell in the core, so the edges leave out any 4f levels.", "By our own rule, a cell is partly crystallised if its cations' strongest Bragg peak is over half a perfect crystal's. Glassy ones have 0.15 to 0.4 of it, and some lie between.", "The hybrid's gaps of these glasses can miss those of real films by about 2 eV either way. Silica's is 9.9 eV against a measured 8.9 (Afanas'ev and Stesmans, 2000)."], "this_stack": {"electron_barrier_ev": 2.109, "hole_barrier_ev": 2.903, "r2scan_gap_at_one_k_point_ev": 0.832}, "mean_of_all_stacks": {"electron_barrier_ev": 2.517, "hole_barrier_ev": 2.496, "percent_with_a_gap": 90.0}, "partly_crystallised": false, "strongest_bragg_peak_of_the_cations": 0.383, "mean_atom_of_the_channel_faces": {"bonds_to_insulator_anions": 2.062, "bonds_to_insulator_cations": 0.0, "bonds_along_the_face": 0.0, "share_with_under_four_bonds": 0.0}, "largest_force_left_ev_angstrom": 0.126, "quench_ps": 14.1, "structure_from_learned_potential": {"lattice_angstrom": [[11.361, 0.0, 0.0], [0.0, 11.361, 0.0], [0.0, 0.0, 31.194]], "sites_fractional": [["Ge", 0.0246, 0.0061, 0.461], ["Ge", 0.2236, 0.2285, 0.4613], ["Ge", 0.9439, 0.492, 0.4548], ["Ge", 0.2769, 0.7583, 0.4582], ["Ge", 0.4767, 0.9752, 0.4561], ["Ge", 0.781, 0.2453, 0.4579], ["Ge", 0.5185, 0.5241, 0.4611], ["Ge", 0.7171, 0.7319, 0.4421], ["Ge", 0.1116, 0.3764, 0.4172], ["Ge", 0.3612, 0.1186, 0.4135], ["Ge", 0.1283, 0.8654, 0.4139], ["Ge", 0.3768, 0.6181, 0.4106], ["Ge", 0.6192, 0.3608, 0.4178], ["Ge", 0.8867, 0.1113, 0.4103], ["Ge", 0.6062, 0.8769, 0.4045], ["Ge", 0.8554, 0.6166, 0.4013], ["Ge", 0.0013, 0.2504, 0.3659], ["Ge", 0.245, 0.9948, 0.3655], ["Ge", 0.998, 0.7468, 0.3658], ["Ge", 0.2428, 0.4943, 0.3679], ["Ge", 0.4927, 0.2437, 0.3684], ["Ge", 0.7475, 0.9981, 0.3651], ["Ge", 0.4917, 0.7438, 0.362], ["Ge", 0.7335, 0.4827, 0.3631], ["Ge", 0.125, 0.125, 0.3187], ["Ge", 0.375, 0.375, 0.3187], ["Ge", 0.125, 0.625, 0.3187], ["Ge", 0.375, 0.875, 0.3187], ["Ge", 0.625, 0.125, 0.3187], ["Ge", 0.875, 0.375, 0.3187], ["Ge", 0.625, 0.625, 0.3187], ["Ge", 0.875, 0.875, 0.3187], ["Ge", 0.0, 0.0, 0.2731], ["Ge", 0.25, 0.25, 0.2731], ["Ge", 0.0, 0.5, 0.2731], ["Ge", 0.25, 0.75, 0.2731], ["Ge", 0.5, 0.0, 0.2731], ["Ge", 0.75, 0.25, 0.2731], ["Ge", 0.5, 0.5, 0.2731], ["Ge", 0.75, 0.75, 0.2731], ["Ge", 0.125, 0.375, 0.2276], ["Ge", 0.375, 0.125, 0.2276], ["Ge", 0.125, 0.875, 0.2276], ["Ge", 0.375, 0.625, 0.2276], ["Ge", 0.625, 0.375, 0.2276], ["Ge", 0.875, 0.125, 0.2276], ["Ge", 0.625, 0.875, 0.2276], ["Ge", 0.875, 0.625, 0.2276], ["Ge", 0.0, 0.25, 0.1821], ["Ge", 0.25, 0.0, 0.1821], ["Ge", 0.0, 0.75, 0.1821], ["Ge", 0.25, 0.5, 0.1821], ["Ge", 0.5, 0.25, 0.1821], ["Ge", 0.75, 0.0, 0.1821], ["Ge", 0.5, 0.75, 0.1821], ["Ge", 0.75, 0.5, 0.1821], ["Ge", 0.125, 0.125, 0.1366], ["Ge", 0.375, 0.375, 0.1366], ["Ge", 0.125, 0.625, 0.1366], ["Ge", 0.375, 0.875, 0.1366], ["Ge", 0.625, 0.125, 0.1366], ["Ge", 0.875, 0.375, 0.1366], ["Ge", 0.625, 0.625, 0.1366], ["Ge", 0.875, 0.875, 0.1366], ["Ge", 0.0029, 0.9981, 0.0901], ["Ge", 0.2526, 0.2489, 0.0904], ["Ge", 0.9902, 0.5088, 0.0891], ["Ge", 0.2514, 0.7551, 0.0896], ["Ge", 0.499, 0.9976, 0.0891], ["Ge", 0.7545, 0.2489, 0.0916], ["Ge", 0.5015, 0.5006, 0.0911], ["Ge", 0.7473, 0.7543, 0.0885], ["Ge", 0.1226, 0.3794, 0.0497], ["Ge", 0.374, 0.1241, 0.0422], ["Ge", 0.1296, 0.8806, 0.0418], ["Ge", 0.3842, 0.6326, 0.0464], ["Ge", 0.6294, 0.3745, 0.0475], ["Ge", 0.8782, 0.1245, 0.0461], ["Ge", 0.6051, 0.8581, 0.0415], ["Ge", 0.8696, 0.6358, 0.0378], ["Ge", 0.0192, 0.2435, 0.0029], ["Ge", 0.2328, 0.0236, 0.9928], ["Ge", 0.0283, 0.7442, 0.9925], ["Ge", 0.2394, 0.5175, 0.0079], ["Ge", 0.5197, 0.2409, 0.0014], ["Ge", 0.7278, 0.0104, 0.0078], ["Ge", 0.4984, 0.7035, 0.9818], ["Ge", 0.7234, 0.5099, 0.9966], ["Tm", 0.675, 0.6223, 0.908], ["Tm", 0.9371, 0.8722, 0.7822], ["O", 0.2582, 0.5051, 0.5722], ["O", 0.7734, 0.1886, 0.5964], ["O", 0.7927, 0.8144, 0.479], ["O", 0.5504, 0.0319, 0.4992], ["Nb", 0.6418, 0.5909, 0.6044], ["Tm", 0.6182, 0.0823, 0.557], ["O", 0.1155, 0.5309, 0.7513], ["O", 0.1616, 0.73, 0.8646], ["O", 0.0137, 0.2961, 0.7579], ["O", 0.0057, 0.4578, 0.5759], ["O", 0.4598, 0.5122, 0.5138], ["O", 0.5784, 0.2722, 0.5476], ["Tm", 0.7496, 0.6862, 0.7059], ["O", 0.7747, 0.2257, 0.8054], ["Tm", 0.8294, 0.8821, 0.6302], ["Tm", 0.1526, 0.9196, 0.8847], ["O", 0.2252, 0.0151, 0.7614], ["O", 0.6006, 0.3695, 0.7891], ["O", 0.5809, 0.5636, 0.973], ["Tm", 0.4773, 0.8374, 0.8974], ["Tm", 0.9176, 0.085, 0.5577], ["O", 0.0227, 0.572, 0.9073], ["O", 0.7841, 0.4863, 0.9454], ["O", 0.2938, 0.4703, 0.9575], ["O", 0.9578, 0.0623, 0.7908], ["O", 0.8344, 0.718, 0.8944], ["O", 0.3226, 0.797, 0.5966], ["O", 0.3356, 0.764, 0.7579], ["O", 0.5256, 0.4665, 0.6987], ["O", 0.8482, 0.5439, 0.7365], ["O", 0.1714, 0.752, 0.6683], ["O", 0.8708, 0.7051, 0.8111], ["Tm", 0.895, 0.1456, 0.8524], ["O", 0.5419, 0.7146, 0.5853], ["Tm", 0.4512, 0.6285, 0.7299], ["O", 0.1937, 0.0118, 0.6547], ["O", 0.2875, 0.4634, 0.6692], ["O", 0.7719, 0.2992, 0.7033], ["Tm", 0.9533, 0.462, 0.785], ["O", 0.6212, 0.6266, 0.7578], ["Tm", 0.1031, 0.5802, 0.5391], ["O", 0.7379, 0.5085, 0.568], ["Tm", 0.135, 0.1512, 0.7941], ["O", 0.5874, 0.4591, 0.8787], ["O", 0.8504, 0.3795, 0.4815], ["O", 0.9193, 0.0991, 0.681], ["Tm", 0.608, 0.9287, 0.7186], ["O", 0.7886, 0.175, 0.5103], ["O", 0.305, 0.2595, 0.8979], ["O", 0.0414, 0.1969, 0.5966], ["O", 0.5837, 0.7235, 0.8601], ["O", 0.9884, 0.8609, 0.851], ["Tm", 0.1467, 0.8381, 0.6119], ["O", 0.3661, 0.2718, 0.7059], ["O", 0.537, 0.2378, 0.655], ["Tm", 0.8642, 0.181, 0.7452], ["Tm", 0.0479, 0.6512, 0.7042], ["Tm", 0.2366, 0.5897, 0.808], ["O", 0.1291, 0.2518, 0.6721], ["O", 0.0225, 0.2842, 0.8621], ["Tm", 0.7084, 0.1657, 0.6623], ["O", 0.1933, 0.0868, 0.854], ["O", 0.7701, 0.8389, 0.7463], ["Tm", 0.3851, 0.1163, 0.6525], ["Tm", 0.4104, 0.4045, 0.9087], ["O", 0.7715, 0.9958, 0.954], ["Tm", 0.3852, 0.1107, 0.8709], ["Tm", 0.9132, 0.5813, 0.6167], ["Tm", 0.375, 0.6497, 0.5572], ["O", 0.0268, 0.716, 0.5773], ["O", 0.2425, 0.6882, 0.5077], ["Nb", 0.058, 0.1172, 0.6483], ["O", 0.9828, 0.9521, 0.5125], ["Tm", 0.6806, 0.7478, 0.8041], ["O", 0.6815, 0.0916, 0.7383], ["Tm", 0.6878, 0.438, 0.7325], ["Tm", 0.654, 0.1326, 0.9187], ["Tm", 0.1288, 0.1957, 0.9094], ["Tm", 0.1459, 0.3938, 0.6179], ["Tm", 0.6333, 0.0855, 0.8078], ["O", 0.784, 0.9531, 0.5661], ["O", 0.111, 0.1285, 0.4813], ["O", 0.9988, 0.0491, 0.9013], ["O", 0.8155, 0.4548, 0.8407], ["Tm", 0.3765, 0.9336, 0.7916], ["O", 0.5698, 0.7494, 0.6826], ["O", 0.3616, 0.4974, 0.7667], ["O", 0.6286, 0.6316, 0.4727], ["O", 0.4845, 0.0295, 0.6027], ["Tm", 0.408, 0.3559, 0.5514], ["O", 0.9999, 0.3044, 0.9517], ["Nb", 0.6778, 0.353, 0.8454], ["O", 0.133, 0.1459, 0.9829], ["O", 0.4231, 0.9553, 0.6898], ["Tm", 0.8697, 0.9076, 0.9077], ["O", 0.5713, 0.2179, 0.8596], ["O", 0.7794, 0.7219, 0.5936], ["O", 0.2564, 0.9975, 0.9378], ["O", 0.7278, 0.5537, 0.6541], ["O", 0.9932, 0.9692, 0.6106], ["O", 0.519, 0.2794, 0.9471], ["O", 0.3803, 0.7185, 0.9417], ["O", 0.5049, 0.4826, 0.609], ["Tm", 0.4201, 0.3056, 0.771], ["O", 0.7524, 0.0181, 0.8624], ["O", 0.3074, 0.5248, 0.8676], ["Tm", 0.2251, 0.8797, 0.7147], ["O", 0.9692, 0.6, 0.494], ["Tm", 0.1839, 0.3738, 0.7248], ["O", 0.4408, 0.1179, 0.8017], ["O", 0.5168, 0.0162, 0.9048], ["O", 0.1421, 0.6314, 0.9849], ["O", 0.5676, 0.9051, 0.7883], ["O", 0.0435, 0.508, 0.6586], ["Tm", 0.2144, 0.6159, 0.9163], ["Nb", 0.4281, 0.3812, 0.6593], ["Nb", 0.9822, 0.685, 0.8615], ["O", 0.3418, 0.9087, 0.8559], ["O", 0.3823, 0.8622, 0.4782], ["O", 0.3377, 0.2885, 0.6136], ["O", 0.026, 0.8152, 0.9416], ["O", 0.2432, 0.2952, 0.7834], ["O", 0.7788, 0.2673, 0.891], ["O", 0.9014, 0.7321, 0.6677], ["O", 0.2943, 0.2851, 0.5059], ["Tm", 0.8718, 0.7999, 0.5357], ["O", 0.0686, 0.8082, 0.7447], ["O", 0.6327, 0.1313, 0.9916], ["Tm", 0.9199, 0.409, 0.9031], ["Tm", 0.7518, 0.3284, 0.5514], ["Tm", 0.4811, 0.8552, 0.629], ["O", 0.685, 0.9692, 0.6567], ["O", 0.6047, 0.7718, 0.9463], ["O", 0.0523, 0.5628, 0.8272]]}, "structure_after_r2scan": {"lattice_angstrom": [[11.361, 0.0, 0.0], [0.0, 11.361, 0.0], [0.0, 0.0, 31.194]], "sites_fractional": [["Ge", 0.0285, 0.0068, 0.4588], ["Ge", 0.2228, 0.2304, 0.4597], ["Ge", 0.9453, 0.4985, 0.4545], ["Ge", 0.2833, 0.7585, 0.4563], ["Ge", 0.4793, 0.9768, 0.4551], ["Ge", 0.7888, 0.2484, 0.4559], ["Ge", 0.5249, 0.5231, 0.459], ["Ge", 0.7201, 0.7332, 0.4419], ["Ge", 0.1142, 0.3808, 0.4173], ["Ge", 0.3628, 0.1203, 0.4133], ["Ge", 0.1316, 0.8644, 0.4135], ["Ge", 0.3825, 0.6185, 0.4095], ["Ge", 0.6228, 0.3592, 0.4177], ["Ge", 0.89, 0.1124, 0.4091], ["Ge", 0.6098, 0.8782, 0.4047], ["Ge", 0.8574, 0.6196, 0.4006], ["Ge", 0.0038, 0.253, 0.3652], ["Ge", 0.2468, 0.9955, 0.3649], ["Ge", 0.9999, 0.7481, 0.3647], ["Ge", 0.2453, 0.4963, 0.3668], ["Ge", 0.4944, 0.2446, 0.3674], ["Ge", 0.7489, 0.9994, 0.3642], ["Ge", 0.4951, 0.7464, 0.3613], ["Ge", 0.7353, 0.4835, 0.3628], ["Ge", 0.125, 0.125, 0.3187], ["Ge", 0.375, 0.375, 0.3187], ["Ge", 0.125, 0.625, 0.3187], ["Ge", 0.375, 0.875, 0.3187], ["Ge", 0.625, 0.125, 0.3187], ["Ge", 0.875, 0.375, 0.3187], ["Ge", 0.625, 0.625, 0.3187], ["Ge", 0.875, 0.875, 0.3187], ["Ge", 0.0, 0.0, 0.2731], ["Ge", 0.25, 0.25, 0.2731], ["Ge", 0.0, 0.5, 0.2731], ["Ge", 0.25, 0.75, 0.2731], ["Ge", 0.5, 0.0, 0.2731], ["Ge", 0.75, 0.25, 0.2731], ["Ge", 0.5, 0.5, 0.2731], ["Ge", 0.75, 0.75, 0.2731], ["Ge", 0.125, 0.375, 0.2276], ["Ge", 0.375, 0.125, 0.2276], ["Ge", 0.125, 0.875, 0.2276], ["Ge", 0.375, 0.625, 0.2276], ["Ge", 0.625, 0.375, 0.2276], ["Ge", 0.875, 0.125, 0.2276], ["Ge", 0.625, 0.875, 0.2276], ["Ge", 0.875, 0.625, 0.2276], ["Ge", 0.0, 0.25, 0.1821], ["Ge", 0.25, 0.0, 0.1821], ["Ge", 0.0, 0.75, 0.1821], ["Ge", 0.25, 0.5, 0.1821], ["Ge", 0.5, 0.25, 0.1821], ["Ge", 0.75, 0.0, 0.1821], ["Ge", 0.5, 0.75, 0.1821], ["Ge", 0.75, 0.5, 0.1821], ["Ge", 0.125, 0.125, 0.1366], ["Ge", 0.375, 0.375, 0.1366], ["Ge", 0.125, 0.625, 0.1366], ["Ge", 0.375, 0.875, 0.1366], ["Ge", 0.625, 0.125, 0.1366], ["Ge", 0.875, 0.375, 0.1366], ["Ge", 0.625, 0.625, 0.1366], ["Ge", 0.875, 0.875, 0.1366], ["Ge", 0.003, 0.9989, 0.0908], ["Ge", 0.2518, 0.2496, 0.0908], ["Ge", 0.9909, 0.5087, 0.0897], ["Ge", 0.2526, 0.7536, 0.0902], ["Ge", 0.4989, 0.9986, 0.0892], ["Ge", 0.7547, 0.2488, 0.0918], ["Ge", 0.5015, 0.5011, 0.0917], ["Ge", 0.747, 0.7548, 0.0888], ["Ge", 0.1225, 0.3796, 0.0497], ["Ge", 0.3744, 0.1264, 0.0421], ["Ge", 0.1305, 0.8808, 0.0432], ["Ge", 0.3845, 0.6314, 0.0463], ["Ge", 0.6301, 0.376, 0.0481], ["Ge", 0.8798, 0.1252, 0.0459], ["Ge", 0.6076, 0.8615, 0.0413], ["Ge", 0.8704, 0.6365, 0.0385], ["Ge", 0.0219, 0.2432, 0.0034], ["Ge", 0.2326, 0.0235, 0.9943], ["Ge", 0.0301, 0.7454, 0.994], ["Ge", 0.2395, 0.5173, 0.0084], ["Ge", 0.5227, 0.2422, 0.0023], ["Ge", 0.7302, 0.013, 0.0077], ["Ge", 0.5039, 0.712, 0.9844], ["Ge", 0.7244, 0.5124, 0.9978], ["Tm", 0.6781, 0.6293, 0.9093], ["Tm", 0.9494, 0.8752, 0.7818], ["O", 0.2723, 0.5029, 0.5703], ["O", 0.7757, 0.1833, 0.5934], ["O", 0.794, 0.813, 0.4799], ["O", 0.555, 0.0265, 0.499], ["Nb", 0.6563, 0.5898, 0.6078], ["Tm", 0.6218, 0.0748, 0.5575], ["O", 0.1276, 0.5283, 0.752], ["O", 0.1672, 0.7369, 0.8663], ["O", 0.0238, 0.2952, 0.7567], ["O", 0.0232, 0.4538, 0.5747], ["O", 0.4684, 0.5069, 0.5118], ["O", 0.5776, 0.2632, 0.5461], ["Tm", 0.7657, 0.6907, 0.7087], ["O", 0.7854, 0.2323, 0.8038], ["Tm", 0.8377, 0.8802, 0.6293], ["Tm", 0.1598, 0.9272, 0.8845], ["O", 0.2331, 0.0124, 0.7613], ["O", 0.6129, 0.3739, 0.788], ["O", 0.5849, 0.5701, 0.9753], ["Tm", 0.4794, 0.8449, 0.8998], ["Tm", 0.922, 0.0831, 0.5551], ["O", 0.026, 0.578, 0.9072], ["O", 0.7881, 0.4924, 0.947], ["O", 0.2948, 0.4724, 0.958], ["O", 0.9679, 0.0663, 0.7904], ["O", 0.836, 0.7238, 0.8924], ["O", 0.3325, 0.794, 0.5951], ["O", 0.3444, 0.763, 0.7588], ["O", 0.5277, 0.4572, 0.7024], ["O", 0.8643, 0.5444, 0.7369], ["O", 0.1824, 0.7477, 0.6678], ["O", 0.8806, 0.7101, 0.8104], ["Tm", 0.9027, 0.1519, 0.8516], ["O", 0.5509, 0.7082, 0.5873], ["Tm", 0.4658, 0.6298, 0.7313], ["O", 0.2012, 0.0057, 0.6529], ["O", 0.2966, 0.4585, 0.6675], ["O", 0.7837, 0.2984, 0.7006], ["Tm", 0.9658, 0.4606, 0.7865], ["O", 0.6354, 0.6311, 0.7594], ["Tm", 0.1146, 0.5735, 0.536], ["O", 0.7594, 0.4955, 0.5766], ["Tm", 0.1469, 0.1531, 0.793], ["O", 0.5952, 0.4653, 0.8789], ["O", 0.8518, 0.3847, 0.4794], ["O", 0.9249, 0.0916, 0.6788], ["Tm", 0.6165, 0.9307, 0.7185], ["O", 0.7984, 0.1766, 0.5076], ["O", 0.3126, 0.2653, 0.8986], ["O", 0.0474, 0.1908, 0.5943], ["O", 0.5856, 0.7312, 0.8614], ["O", 0.995, 0.866, 0.8513], ["Tm", 0.1562, 0.8319, 0.6108], ["O", 0.3708, 0.2678, 0.7035], ["O", 0.5439, 0.2353, 0.6538], ["Tm", 0.8745, 0.1803, 0.7435], ["Tm", 0.0584, 0.6462, 0.704], ["Tm", 0.247, 0.5958, 0.8074], ["O", 0.1365, 0.243, 0.67], ["O", 0.0273, 0.2935, 0.8629], ["Tm", 0.7156, 0.1636, 0.6609], ["O", 0.2012, 0.0963, 0.8545], ["O", 0.7807, 0.8466, 0.7472], ["Tm", 0.3859, 0.1162, 0.6524], ["Tm", 0.4169, 0.4109, 0.9091], ["O", 0.7755, 0.0024, 0.9539], ["Tm", 0.3948, 0.1207, 0.8688], ["Tm", 0.9272, 0.5732, 0.615], ["Tm", 0.3877, 0.6481, 0.5555], ["O", 0.0381, 0.7068, 0.5762], ["O", 0.2523, 0.6864, 0.5058], ["Nb", 0.0636, 0.11, 0.6457], ["O", 0.9878, 0.9489, 0.5099], ["Tm", 0.69, 0.7548, 0.8067], ["O", 0.6904, 0.0958, 0.7364], ["Tm", 0.7023, 0.4392, 0.7295], ["Tm", 0.6592, 0.14, 0.9188], ["Tm", 0.1349, 0.2042, 0.9096], ["Tm", 0.1589, 0.3875, 0.6167], ["Tm", 0.6419, 0.0932, 0.8065], ["O", 0.7918, 0.9478, 0.5653], ["O", 0.1116, 0.1295, 0.4797], ["O", 0.0061, 0.0545, 0.901], ["O", 0.8231, 0.462, 0.8416], ["Tm", 0.3866, 0.9356, 0.7915], ["O", 0.5815, 0.7507, 0.6839], ["O", 0.3765, 0.5038, 0.7696], ["O", 0.6339, 0.6296, 0.4719], ["O", 0.4882, 0.0258, 0.6031], ["Tm", 0.4101, 0.3523, 0.5497], ["O", 0.0017, 0.3073, 0.9527], ["Nb", 0.6848, 0.3604, 0.8445], ["O", 0.1359, 0.1469, 0.9829], ["O", 0.4291, 0.9532, 0.69], ["Tm", 0.8744, 0.9128, 0.9074], ["O", 0.5773, 0.2254, 0.859], ["O", 0.7872, 0.7145, 0.5941], ["O", 0.2601, 0.9908, 0.9404], ["O", 0.7257, 0.5531, 0.6604], ["O", 0.0019, 0.9631, 0.6079], ["O", 0.525, 0.2846, 0.9483], ["O", 0.3846, 0.7228, 0.9445], ["O", 0.519, 0.4771, 0.6097], ["Tm", 0.4315, 0.3158, 0.7671], ["O", 0.7594, 0.025, 0.8621], ["O", 0.3128, 0.532, 0.8689], ["Tm", 0.2355, 0.8773, 0.7138], ["O", 0.9672, 0.6044, 0.4954], ["Tm", 0.1864, 0.3697, 0.7221], ["O", 0.4505, 0.1221, 0.7999], ["O", 0.5208, 0.0248, 0.9051], ["O", 0.143, 0.6328, 0.986], ["O", 0.5781, 0.9108, 0.7884], ["O", 0.0539, 0.4994, 0.6588], ["Tm", 0.2188, 0.6222, 0.9177], ["Nb", 0.4393, 0.379, 0.6577], ["Nb", 0.9889, 0.69, 0.8611], ["O", 0.3479, 0.9168, 0.8561], ["O", 0.3855, 0.8633, 0.4768], ["O", 0.3434, 0.285, 0.6121], ["O", 0.0243, 0.8185, 0.9439], ["O", 0.2544, 0.2977, 0.7806], ["O", 0.7846, 0.273, 0.8904], ["O", 0.9127, 0.7287, 0.6666], ["O", 0.292, 0.2853, 0.5049], ["Tm", 0.8841, 0.7933, 0.5342], ["O", 0.0783, 0.8053, 0.7439], ["O", 0.6339, 0.1327, 0.9922], ["Tm", 0.9222, 0.4142, 0.9041], ["Tm", 0.7479, 0.3246, 0.5495], ["Tm", 0.4888, 0.8528, 0.6298], ["O", 0.6911, 0.9678, 0.6554], ["O", 0.6094, 0.7779, 0.9474], ["O", 0.0619, 0.5706, 0.827]]}, "definitions": "The barrier for holes is the channel's valence edge less the insulator's, and that for electrons is the insulator's conduction edge less the channel's. By our own rule, the glass's valence edge passes over one filled level for every 20 anions, which in oxides usually puts it 0.2 to 0.7 eV under the highest, and with nitrogen can put it further. Its conduction edge passes over up to as many empty levels that are spread over fewer than ten atoms.", "run_times": ["r²SCAN and HSE06 on the channel's crystal in our DFT code (8 atoms): 44 s on 16 vCPUs (Intel Xeon).", "melt, quench and vibrations of the glass with PET-MAD, 6 runs (99 atoms): 1,556 to 1,687 s each on 4 vCPUs (AMD EPYC).", "r²SCAN relaxation of the glass in our DFT code, 6 runs (99 atoms): 271 to 730 s each on 16 vCPUs (AMD EPYC, Intel Xeon).", "levels of the glass in our DFT code, once with HSE06 and twice with dielectric-dependent PBE0, 6 runs (99 atoms): 265 to 635 s each on 16 vCPUs (AMD EPYC, Intel Xeon).", "melt and quench of the insulator on the channel with PET-MAD, 10 runs (224 atoms): 965 to 1,758 s each on 16 vCPUs (AMD EPYC).", "r²SCAN relaxation of the stack in our DFT code, 10 runs (224 atoms): 332 to 953 s each on 16 vCPUs (AMD EPYC, Intel Xeon)."]}